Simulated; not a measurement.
{"formula": "CuAl0.625Ga0.375Te2", "space_group": "I-42d", "property": "random alloy", "of": {"alloy": "CuAl1-xGaxTe2", "x": 0.375}, "method": {"name": "r²SCAN+rVV10 on a special quasirandom cell of 96 atoms, at 0 K and without the entropy of mixing; the gap is HSE06's without spin–orbit coupling, self-consistent on one k-point, plus what a dense mesh adds in the end members, and with degenerate band edges averaged", "program": "The DFT code, and icet 4.0 for the arrangement", "known_error": "In our tests on 14 alloys of tetrahedral semiconductors, the gap (with spin–orbit coupling, where that was calculated) was on average 0.2 eV narrower than the measured one (mostly at low temperature); outside the nitrides the bowing was on average 0.1 eV off, and usually too small; and six alloys' interaction parameters lay on average 0.03 eV from those fitted to phase diagrams, usually above."}, "notes": ["A point with no name holds a band edge of an end member, and in the alloy may lie on a valley's slope.", "The distances are means over each shared site's 4 nearest atoms.", "The formation energy is relative to fcc Cu, fcc Al, α-Ga and trigonal Te.", "Coordinates of k are in the reciprocal axes of the conventional cell."], "structure": {"cell": {"a": 6.01, "c": 11.954}, "sites": [["Cu", "4a", 0, 0, 0], [{"Al": 0.625, "Ga": 0.375}, "4b", 0, 0, 0.5], ["Te", "8d", 0.2398, 0.25, 0.125]], "relaxed_in": "r²SCAN+rVV10", "starting_structure": "one between the relaxed CuAlTe2 and CuGaTe2, both begun in the structure of CuAlTe2, which is a calculated one from the Materials Project"}, "values": {"band_gap_eV": 1.8, "band_gap_with_spin_orbit_eV": 1.64, "gap_type": "direct", "valence_top_at": "Γ", "conduction_bottom_at": "Γ", "gaps_to_the_conduction_edge_at_other_points_eV": {"zone-boundary point k = (0.5, 0.5, 0)": 1.9, "near k = (0.06, 0, 1)": 2.01}, "bowing_at_this_x_eV": 0.59, "end_members_gaps_in_this_structure_eV": {"CuAlTe2": 2.27, "CuGaTe2": 1.39}, "mixing_energy_meV_per_atom": 0.5, "interaction_parameter_eV_per_shared_site": 0.008, "formation_energy_eV_per_atom": -0.368, "density_g_per_cm3": 5.57, "volume_Å3_per_atom": 26.98, "volume_above_vegards_law_percent": 0.0, "mean_nearest_neighbour_distances_Å": {"Al–Te": 2.63, "Ga–Te": 2.64}}, "ground_state": {"method": "r²SCAN+rVV10", "program": "dft", "energy_above_hull_meV_per_atom": 0}, "notes_on_the_results": {"notes": ["The gap with spin–orbit coupling is HSE06's, less the 0.16 eV that the coupling takes from r²SCAN+rVV10's gap in this cell.", "The structure is the supercell's average, in CuAlTe2's symmetry, and the atoms lie up to 0.02 Å from its sites. A learned potential took the relaxation's first steps, and DFT finished it."]}, "run_times": {"this_property": ["r²SCAN+rVV10 single point, 4 runs (8 atoms): from 4 s (32 k-points) to 13 s (96 k-points) on 4 vCPUs (AMD EPYC), summing to 31 s.", "r²SCAN+rVV10 relaxation (8 atoms, 75 k-points, 5 steps): 21 s on 4 vCPUs (AMD EPYC).", "r²SCAN+rVV10 single point with band energies, 3 runs (8 atoms): from 8 s (75 k-points, bands at 30 k-points) to 10 s (75 k-points, bands at 49 k-points) on 4 vCPUs (AMD EPYC), summing to 26 s.", "r²SCAN+rVV10+SOC single point with band energies, 2 runs (8 atoms): 22 s (12 k-points, bands at 3 k-points) and 31 s (32 k-points, bands at 9 k-points) on 4 vCPUs (AMD EPYC).", "r²SCAN+rVV10+SOC single point with band energies (8 atoms, 32 k-points, with a search for the band edges over many further k-points): 13 s on 16 vCPUs (AMD EPYC).", "The learned potential PET-MAD, first guess at the structure, which DFT may not use (8 atoms): 11 s on 4 vCPUs (AMD EPYC).", "r²SCAN+rVV10 single point, 4 runs (8 atoms): from 11 s (96 k-points) to 17 s (256 k-points) on 4 vCPUs (AMD EPYC), summing to 59 s.", "r²SCAN+rVV10 relaxation (8 atoms, 5×5×5 k-mesh, 5 steps): 19 s on 4 vCPUs (AMD EPYC).", "r²SCAN+rVV10 relaxation (96 atoms, 2×2×2 k-mesh, 4 steps): 2.5 min on 16 vCPUs (AMD EPYC).", "r²SCAN+rVV10 single point with band energies, 3 runs (8 atoms): from 7 s (12 k-points, bands at 3 k-points) to 28 s (147 k-points, bands at 70 k-points) on 4 vCPUs (AMD EPYC), summing to 47 s.", "r²SCAN+rVV10 single point with band energies (96 atoms, 1 k-point, bands at 7 k-points): 97 s on 16 vCPUs (AMD EPYC).", "The learned potential PET-MAD, relaxations of the shaken end members, with the choice of their supercell (96 atoms): 57 s on 4 vCPUs (AMD EPYC).", "HSE06 single point with band energies, 2 runs (8 atoms, bands at 3 k-points): 37 s (12 k-points) and 43 s (75 k-points) on 16 vCPUs (AMD EPYC).", "HSE06 single point with band energies, 2 runs (8 atoms, bands at 3 k-points): 21 s (12 k-points) and 32 s (75 k-points) on 16 vCPUs (AMD EPYC).", "icet and the learned potential PET-MAD, search for a special quasirandom structure, and its relaxation to start DFT from (96 atoms): 42 s on 4 vCPUs (AMD EPYC).", "r²SCAN+rVV10+SOC single point with band energies (8 atoms, 12 k-points, bands at 3 k-points): 29 s on 4 vCPUs (AMD EPYC).", "r²SCAN+rVV10+SOC single point with band energies (96 atoms, 1 k-point, bands at 1 k-point): 2.1 min on 16 vCPUs (AMD EPYC).", "HSE06 single point with unfolded bands (96 atoms, 1 k-point, bands at 3 k-points): 47 min on 32 vCPUs (AMD EPYC).", "Together these used 28 vCPU-hours.", "Of these, the runs added for a random alloy's supercell (methods run: r²SCAN+rVV10, a learned potential, HSE06, r²SCAN+rVV10+SOC) used 28 vCPU-hours.", "A calculation may also rest on runs that weren't added for it.", "Its runs, timed or not, include those on its pure end members."]}}